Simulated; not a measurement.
{"formula": "Ba3Zn4Ge4", "space_group": "Immm", "property": "surface energy and work function", "of": {"face": "(0 1 0)", "termination": "Ba3Zn4Ge4, with Ba3Zn4Ge4 at 2.40 Å beneath it as cut"}, "method": {"name": "r²SCAN on a slab", "program": "dft", "known_error": "In our r²SCAN tests, work functions were 0.2 eV too low on average and up to 0.7 (37 faces of 16 crystals), and five elements' mean surface energies within 21% of measurement; compounds' are untested."}, "notes": ["The surface stress is rough: in our test on one face of a metal, it went from 0.8 to 1.9 N/m with the mesh and the thickness.", "The cut breaks 17.6 Ba–Ge (3.46 to 3.53 Å), 14.1 Ba–Zn (3.43 to 3.56 Å) and 3.5 Zn–Ge (2.79 Å) bonds per nm², for the two new faces together.", "The slab is bare and stoichiometric. A learned potential (PET-OMat) chose its cut and starting positions, from which r²SCAN relaxed it. A reconstruction may have been missed, and no other thickness was tried."], "structure": {"cell": {"a": 4.434, "b": 4.795, "c": 25.576}, "sites": [["Ba", "2a", 0, 0, 0], ["Ba", "4j", 0.5, 0, 0.1523], ["Zn", "4i", 0, 0, 0.2521], ["Zn", "4j", 0.5, 0, 0.4032], ["Ge", "4i", 0, 0, 0.4492], ["Ge", "4j", 0.5, 0, 0.3035]], "relaxed_in": "r²SCAN", "starting_structure": "a calculated one from the Open Quantum Materials Database", "slab": {"atoms": 55, "thickness_A": 12.0, "surface_cell": {"a": 4.43, "b": 25.58, "gamma": 90.0}}}, "values": {"surface_energy_J_per_m2": 0.84, "work_function_eV": 3.37, "tensile_surface_stress_averaged_over_directions_N_per_m": 0.3, "outer_atoms_move_out_from_slab_middle_A": {"Ba": -0.09, "Zn": {"least": -0.2, "greatest": 0.11}, "Ge": {"least": -0.2, "greatest": 0.07}}}, "ground_state": {"method": "r²SCAN", "program": "dft", "energy_above_hull_meV_per_atom": 9, "magnetic_order": "none"}, "run_times": {"this_property": ["The learned potential PET-OMat, first guess at the structure, which DFT may not use (11 atoms): 9 s on 4 vCPUs (AMD EPYC).", "The learned potential PET-OMat, screening and relaxations of candidate slabs, 3 runs (at most 112 atoms): from 30 s (1 face) to 4.0 min (14 faces) on 16 vCPUs (AMD EPYC), summing to 5.1 min.", "r²SCAN relaxation in a fixed cell, 3 runs (cell with vacuum): from 52 s (55 atoms, 16 k-points, 5 steps) to 3.0 min (44 atoms, 18 k-points, 6 steps) on 16 vCPUs, summing to 5.6 min.", "r²SCAN single point, 6 runs: from 30 s (11 atoms, 1,080 k-points) to 2.1 min (44 atoms, 36 k-points, cell with vacuum) on 16 vCPUs, summing to 7.6 min.", "Together these used 4.9 vCPU-hours.", "These runs were for 3 cuts of its faces together."]}}